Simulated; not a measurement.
{"title": "Diffusion of Cu through ε-TaN, by Ta vacancies", "series": ["Cu in conducting nitrides, on a metal's site", "Guests in ε-TaN, on the Ta site"], "method": "Plane-wave PAW DFT in our DFT code, in a neutral periodic cell of the ideal crystal, of fixed size, at 0 K, with no zero-point energy or spin–orbit coupling. The learned potential PET-OMat-S 1.0 proposed starting structures, and gives none of the values. r²SCAN relaxed them with quicker settings: a 2×2×2 k-mesh, a smearing of 0.2 eV, coarser grids, larger cores for a host's late metals, and plane waves that fade out around 390 eV. r²SCAN's energies are single points at those structures, on a 5×4×4 mesh (interpolated from a coarser one) with that cutoff at 510 eV and a search for lower electronic and magnetic states, and are extrapolated from a smearing of 0.1 eV to none. PBEsol, RPBE and optB86b-vdW gave single points on the coarse mesh, with spin only where r²SCAN has moments and with those structures stretched to each one's own lattice, and take r²SCAN's correction for the mesh. Tantalum has 13 valence electrons. ", "search": "The potential found 33 forms and tried 140 paths between them. r²SCAN then made 27 relaxations, screened the saddles that could matter by single points, and made 18 climbing-image elastic bands, from bent starts. No saddle's vibrations were calculated. The search allows one vacancy, within 6.1 Å of the guest, and at most one host atom on a wrong site, so it leaves out clusters of vacancies. This is diffusion through the perfect lattice, while in a real film grain boundaries are often much faster.", "definitions": "The migration barrier is the highest saddle of the lowest path found on which the guest can travel without end, over the defect's lowest form. The pair has to travel as a whole, so the vacancy must also get round the guest, or leave it and come back. A binding energy is positive where the two attract. The activation energies are the highest saddle over the lone guest on its site, with and without the cost of making the vacancy, and hold at low temperature while few guests are paired. But where a vacancy costs less than the binding energy, most guests on these sites are paired in equilibrium, so the one with equilibrium vacancies counts from the pair, and equals the migration barrier. Clusters aren't allowed for. A guest that prefers another sort of site has to pay that difference too. A removed host atom goes to a reservoir at either of two limits. Each is where the host meets that pure element (body-centred cubic Ta; N₂ gas) or, if that comes first, where the other element's vacancies cost nothing. Each method has its own limits, which are named as in r²SCAN. These are outer bounds, which ignore antisites, the host's other compounds and any that the guest would form. A relaxation volume is by how much the defect would swell the crystal at a fixed shape (which the bulk modulus also assumes), and directions are on the conventional cell's three axes.", "known_errors": "Against measurements, the main method's activation energies with equilibrium vacancies, taken at a pure element's chemical potential or midway between the two and not at these records' narrower limits, were 51% off on average (2.25 eV, and at worst 101% too high, for Mo in MoSi₂) for 10 cases in TiC, ZrC, NbC, NiAl, MoSi₂, TiSi₂, CoSi₂ and TiN, and 9 were too high. That misses our mark for the values. The other functionals erred alike. The cell's size and the search's limits explain a part. The rest, which wasn't tested, is probably that real samples are off stoichiometry, and diffuse by clusters of defects or along boundaries. So diffusion in a real film may be many decades faster. The barrier wasn't checked apart from the other terms. In tests, a final mesh 1.6 times as dense moved 9 barriers by 0.01 eV on average (0.4% of their size, and 0.03 eV at most), and 21 vacancies' formation energies by 0.03 eV on average (1.4% of their size, and 0.13 eV at most). Cells of twice the size moved 14 barriers by 0.09 eV on average (3.0% of their size, and 0.39 eV at most), and 12 vacancies' formation energies by 0.07 eV on average (2.3% of their size, and 0.29 eV at most). VASP in our DFT code's place moved 7 barriers by 0.01 eV on average (0.3% of their size, and 0.02 eV at most), and 4 vacancies' formation energies by 0.01 eV on average (0.3% of their size, and 0.02 eV at most). The search can miss a lower path or form. Of 53 routes that a test searched again, twice as hard and with other potentials, 4 ended with a saddle or a resting form over 0.1 eV lower, and 2 with one that much higher, by up to 23% of the barrier. Binding energies are less sure in proportion. The denser mesh moved 7 of them by 0.03 eV on average (9% of their size, and 0.06 eV at most), and the larger cells moved 10 by 0.04 eV (10%, and 0.14 eV at most).", "host": {"name": "ε-TaN", "structure": "the hexagonal ε phase", "space_group": "P-62m (189)", "r²SCAN lattice constants, Å": [5.201, 5.201, 2.909], "r²SCAN bulk modulus, GPa": 324, "supercell": "270 sites, at least 14.55 Å from their images", "formation energy, eV per atom": {"r²SCAN": -1.35, "PBEsol": -1.34, "RPBE": -0.98, "optB86b-vdW": -1.34}, "r²SCAN mean Bader charges, e": {"Ta": 1.72, "N": -1.72}, "r²SCAN chemical potentials, in eV from the pure elements'": {"Ta-rich": {"Ta": 0.0, "N": -2.7}, "N-rich": {"Ta": -2.7, "N": 0.0}}}, "values": {"migration barrier, eV": {"r²SCAN": 3.59, "PBEsol": 3.83, "RPBE": 3.23, "optB86b-vdW": 3.59}, "vacancy's formation energy, eV": {"against pure Ta": {"r²SCAN": 2.78, "PBEsol": 2.95, "RPBE": 2.15, "optB86b-vdW": 2.82}, "Ta-rich": {"r²SCAN": 2.78, "PBEsol": 2.95, "RPBE": 2.15, "optB86b-vdW": 2.82}, "N-rich": {"r²SCAN": 0.08, "PBEsol": 0.26, "RPBE": 0.19, "optB86b-vdW": 0.14}}, "activation energy with equilibrium vacancies, eV": {"Ta-rich": {"r²SCAN": 6.62, "PBEsol": 6.94, "RPBE": 5.73, "optB86b-vdW": 6.7}, "N-rich": {"r²SCAN": 3.92, "PBEsol": 4.25, "RPBE": 3.76, "optB86b-vdW": 4.02}}, "binding energy of the lowest pair, eV": {"r²SCAN": -0.25, "PBEsol": -0.17, "RPBE": -0.34, "optB86b-vdW": -0.29}, "activation energy at a fixed concentration of vacancies, eV": {"r²SCAN": 3.84, "PBEsol": 4.0, "RPBE": 3.58, "optB86b-vdW": 3.88}, "the path's highest hop that moves the guest": {"in which": "the guest moves 3.16 Å", "its top over the lowest pair, eV": {"r²SCAN": 0.67, "PBEsol": 0.65, "RPBE": 0.6, "optB86b-vdW": 0.54}}, "directions": "That barrier is for travel along [0 0 1] or any equivalent. A vacancy that goes further than 6.1 Å from the guest wasn't tried, and might open more directions at that barrier.", "migration barrier within the (0 0 1) plane or any equivalent (an upper bound), eV": {"r²SCAN": 4.01, "PBEsol": 4.35, "RPBE": 3.69, "optB86b-vdW": 4.03}, "migration barrier in all three dimensions (an upper bound), eV": {"r²SCAN": 4.44, "PBEsol": 4.56, "RPBE": 4.13, "optB86b-vdW": 4.35}, "agreement": "r²SCAN, PBEsol, RPBE and optB86b-vdW put the migration barrier from 3.23 to 3.83 eV, a spread of 17% of r²SCAN's value."}, "rates": {"about": "Each is log₁₀ of a rate in s⁻¹, as ν exp(−E/kT) with that functional's energy. ν is 3.6 THz, the frequency in a sine-shaped well of the limiting hop's r²SCAN height, length and mass. That leaves out the entropy and the number of equivalent hops, which can add two or more decades, and an error of 0.1 eV is 0.75 decades at 400 °C.", "one pair's passages over the highest saddle": {"100 °C": {"r²SCAN": -35.9, "PBEsol": -39.1, "RPBE": -31.1, "optB86b-vdW": -35.9}, "400 °C": {"r²SCAN": -14.3, "PBEsol": -16.1, "RPBE": -11.6, "optB86b-vdW": -14.3}, "800 °C": {"r²SCAN": -4.3, "PBEsol": -5.4, "RPBE": -2.6, "optB86b-vdW": -4.3}}}, "the lowest form, in r²SCAN": {"form": "The guest is on a site of Ta, 0.12 Å from its centre. Empty site: Ta (3.0 Å from the guest).", "guest's nearest atoms' distances, Å": {"N": [2.04, 2.04, 2.04]}, "guest's Bader charge, e": 0.54, "guest's Bader volume, Å³": 12.7, "guest's moment, μB": 0.0, "relaxation volume, Å³": -5.0, "atoms around the guest (x y z from it, Å)": "N -1.01 1.76 -0.16; N -1.01 -1.76 -0.16; N 2.03 0.00 -0.16; Ta 0.00 0.00 2.83; N -3.13 0.00 -0.14; N 1.57 2.72 -0.14; N 1.57 -2.72 -0.14; Ta -2.59 1.49 1.31; Ta -2.59 -1.50 1.31; Ta 0.00 2.99 1.31; Ta 2.59 1.49 1.31; Ta 0.00 -2.99 1.31; Ta 2.59 -1.49 1.31; Ta -2.58 1.54 -1.59; Ta -2.58 -1.54 -1.59; Ta -0.04 3.00 -1.59; Ta -0.04 -3.01 -1.59; Ta 2.63 1.47 -1.59; Ta 2.63 -1.47 -1.59; N -1.01 1.75 2.77; N -1.01 -1.76 2.77; N 2.03 0.00 2.77"}, "the highest saddle, in r²SCAN": {"on a hop in which": "an atom of Ta moves 2.66 Å", "that atom's nearest atoms' distances, Å": {"N": [1.89, 1.91, 1.91]}, "guest's nearest atoms' distances, Å": {"N": [1.91, 1.92, 2.16]}, "guest's Bader charge, e": 0.45, "guest's Bader volume, Å³": 12.1, "guest's moment, μB": 0.02, "relaxation volume, Å³": 3.7, "atoms around the guest (x y z from it, Å)": "N 1.91 -0.01 0.00; N -1.36 -1.35 0.00; N -1.24 1.77 0.00; Ta -0.26 -2.89 0.00; Ta -0.22 -0.01 -2.96; Ta -0.22 -0.01 2.97; N 1.37 2.73 0.00; N 1.64 -2.71 0.00; Ta 2.40 1.50 -1.45; Ta 2.40 1.50 1.45; Ta 2.45 -1.51 -1.47; Ta 2.45 -1.51 1.47; Ta -0.21 2.99 -1.44; Ta -0.21 2.99 1.44; N -3.42 0.06 0.00; N 1.82 0.00 -2.89; N 1.82 0.00 2.89; Ta -2.81 -1.46 -1.46; Ta -2.81 -1.46 1.46"}, "path": {"about": "Energies here are r²SCAN's with the quicker settings, over form A, which is the lowest with the final ones. These hops can be repeated without end, and each round advances the guest by 2.91 Å along [0 0 1] on average.", "forms": {"A": {"energy, eV": 0.0, "form": "The guest is on a site of Ta, 0.12 Å from its centre. Empty site: Ta (3.0 Å from the guest)."}, "B": {"energy, eV": 3.14, "form": "The guest is on a site of Ta, 0.55 Å from its centre. Empty or shared sites: Ta (3.2 Å from the guest), Ta (3.9 Å from the guest). An atom of Ta (2.6 Å from the guest) lies off the sites, 1.95 Å from an atom of N."}, "C": {"energy, eV": 0.06, "form": "The guest is on a site of Ta, 0.43 Å from its centre. Empty site: Ta (3.0 Å from the guest)."}}, "hops": [{"from": "A", "to": "B", "in which": "an atom of Ta moves 1.61 Å", "top, eV": 3.48}, {"from": "B", "to": "C", "in which": "an atom of Ta moves 2.0 Å", "top, eV": 3.32}, {"from": "C", "to": "C", "in which": "an atom of Ta moves 2.66 Å", "top, eV": 3.58}, {"from": "C", "to": "B", "in which": "an atom of Ta moves 2.0 Å", "top, eV": 3.32}, {"from": "B", "to": "A", "in which": "an atom of Ta moves 1.61 Å", "top, eV": 3.48}, {"from": "A", "to": "A", "in which": "the guest moves 3.16 Å", "top, eV": 0.65}]}, "run_times": ["r²SCAN relaxation of the perfect supercell, in our DFT code (270 atoms): 568 s on 16 vCPUs (AMD EPYC).", "r²SCAN single points at the full cutoff, on the fine mesh with a search for lower electronic states, and on the coarse mesh, in our DFT code, 3 runs (269 to 270 atoms): 63 to 104 s each on one H200.", "single points in PBEsol, RPBE, optB86b-vdW, in our DFT code, 3 runs (269 to 270 atoms): 1,193 to 2,042 s each on 8 vCPUs (AMD EPYC, Intel Xeon).", "relaxations of a reference crystal or molecule in each functional, in our DFT code, 8 runs (1 to 6 atoms): 5 to 84 s each on 8 vCPUs (AMD EPYC, Intel Xeon).", "a search for forms and paths with the learned potential PET-OMat-S 1.0, which only proposes structures (269 atoms): 7,202 s on 8 vCPUs (AMD EPYC).", "a stretch of the search for the lowest path, which is many r²SCAN relaxations and elastic bands, in our DFT code, 21 runs (269 atoms): 6 to 9,725 s each on 16 vCPUs (AMD EPYC, Intel Xeon).", "r²SCAN single points at the full cutoff, on the fine mesh with a search for lower electronic states, and on the coarse mesh, in our DFT code, 10 runs (269 atoms): 80 to 132 s each on one H100.", "single points in PBEsol, RPBE, optB86b-vdW, in our DFT code (269 atoms): 253 s on one H100.", "single points in HSE06, in our DFT code (269 atoms): 494 s on one H100.", "a search for single sites' forms with the learned potential PET-OMat-S 1.0, which only proposes structures, 2 runs (269 to 270 atoms): 1,355 to 2,452 s each on 4 vCPUs (AMD EPYC, Intel Xeon).", "r²SCAN relaxations of one site, in our DFT code, 2 runs (269 to 270 atoms): 1,953 to 2,208 s each on 8 vCPUs (AMD EPYC)."]}